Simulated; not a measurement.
{"formula": "NaBiO3", "space_group": "R-3", "property": "the gap and the moments in a hybrid functional", "method": {"name": "a hybrid functional, starting from the crystal as relaxed in r²SCAN", "program": "dft", "settings": {"hybrid": "r2SCANh"}, "run_in": "r²SCANh", "as_run": ["The DFT code calculated the crystal as relaxed in r²SCAN, with no atom moved, in r²SCANh, which has 10% exact exchange at every range, with the rest of exchange and correlation from r²SCAN."], "in_general": "Bands and any moments are made self-consistent in the hybrid from the ground state's magnetic order, with atoms held and without spin–orbit coupling. The less a crystal screens, the more exact exchange it needs. In our tests against 125 nonmagnetic solids' measured gaps, HSE06 was mostly nearer where PBE0 gave under 5 eV, which averaged 0.5 too wide. PBE0 was nearer above. Beyond 6.5 eV both fell short. The DFT code gives the levels and the moments, and our own scripts find the band edges among them."}, "notes": ["The DFT code calculated the crystal as relaxed in r²SCAN, with no atom moved, in r²SCANh, which has 10% exact exchange at every range, with the rest of exchange and correlation from r²SCAN."], "structure": {"cell": {"a": 5.586, "c": 15.893}, "sites": [["Na", "6c", 0, 0, 0.1388], ["Bi", "6c", 0, 0, 0.3433], ["O", "18f", 0.0169, 0.3869, 0.9254]], "relaxed_in": "r²SCAN", "starting_structure": "a measured one from the Crystallography Open Database"}, "values": {"band_gap_by_r²SCANh_in_eV": 2.46}, "notes_on_the_results": {"notes": ["Band gap (r²SCANh): 2.46 eV, indirect, from a point near k = (0.55, −0.37, 0.37) to Γ. The least direct gap is 2.58 eV, at Γ. r²SCAN's own gap is 1.72 eV, and its least direct gap is 1.85 eV. Here k is in the reciprocal axes of the conventional cell."]}, "run_times": {"this_calculation": ["r²SCANh single point with band energies (10 atoms, 4×4×4 k-mesh, bands at 2 k-points): 19 s on 16 vCPUs (Intel Xeon)."]}}